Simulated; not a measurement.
{"formula": "HfZrO4", "space_group": "Cmmm", "property": "point defect", "of": {"defect": "Ti on Zr's site"}, "method": {"name": "HSE06 supercell at one k-point, with the atoms relaxed from where r²SCAN left them after a search in PBEsol, and corrected for its size, with r²SCAN's changes of energy in a larger supercell of 144 atoms", "program": "VASP 6.6.1, with our DFT code for the band gap and the permittivities, and pydefect 0.10.1 for the correction", "known_error": "Twelve levels of V to Ni in five semiconductors, none an oxide or halide, lay 0.2 eV too near the valence band on average and up to 0.75; it binds localised holes less deeply than our study in r²SCAN, by up to 2 eV in the widest gaps; those tests had no larger supercell and no relaxation in the hybrid. This method failed a later check on 3d metals on a host atom's site, though it would have passed without the cases in Ge. It missed 10 of 29 measured levels, and we allowed at most a fifth. With each missed one put at a band edge, it was off by 22% of the gap on average, and a guess of mid-gap by 22%. That leaves out 16 more, which it hadn't settled or hadn't been run for. Of the 14 in hosts other than Ge it missed 1, and was off by 9%, against that guess's 22%."}, "notes": ["Charges from +2 to −2 were calculated, in a supercell of 72 atoms whose images lie 9.7 Å apart. There, at one mean-value k-point, away from Γ, VASP relaxed 23 defect structures with PBEsol, and then, with r²SCAN, the best at each charge that the defect held. A relaxation stops, often at its first step in the second functional, once it is predicted to gain under 4 meV more in the first or 8 meV in the second, and that gain is counted. One that runs out of steps may have up to 50 meV left. The size correction (after Kumagai and Oba) uses a static permittivity of 27 to 32 by axis.", "Each charge's spin was chosen at a k-point that splits degenerate levels, and in PBEsol unless another came close there, so a higher one may be the true one. An electron that might trap itself beside it wasn't sought. This Ti has no valence electron left to give once the defect's charge is 0, so at +2 the further holes are on the host's atoms. Only the nearest neighbours are listed, so longer bonds may be left out.", "The remaining notes are on the crystal's structure and ground state.", "The gap in r²SCAN is typically 20 to 30% too narrow, by our tests."], "caution": "Some of these results are doubtful; see the notes after them.", "structure": {"cell": {"a": 6.856, "b": 6.871, "c": 3.238}, "sites": [["Hf", "2a", 0, 0, 0], ["Zr", "2c", 0.5, 0, 0.5], ["O", "4g", 0.3043, 0, 0], ["O", "4j", 0, 0.1935, 0.5]], "relaxed_in": "r²SCAN", "starting_structure": "a calculated one from the Materials Project"}, "values": {"host_band_gap_eV": 5.31, "stable_charges": [2, 0, -1, -2], "further_charges_may_be_stable": true, "transition_levels": [{"charges": "+2/0", "above_valence_band_eV": 0.48, "below_conduction_band_eV": 4.82}, {"charges": "0/-1", "above_valence_band_eV": 3.44, "below_conduction_band_eV": 1.87}, {"charges": "-1/-2", "above_valence_band_eV": 5.01, "below_conduction_band_eV": 0.29}], "capture_of_a_carrier": {"charge_before": -1, "captures": "hole", "zero_phonon_line_eV": 3.44, "relaxation_energy_eV": 1.21, "mean_phonon_energy_meV": 75, "huang_rhys_factor": 16.0, "classical_barrier_to_nonradiative_capture_eV": 1.03, "emission_peak_if_radiative_eV": 2.23, "emission_width_at_300_K_eV": 0.75}}, "ground_state": {"method": "r²SCAN", "program": "our DFT code", "energy_above_hull_meV_per_atom": 52, "magnetic_order": "none"}, "notes_on_the_results": {"notes": ["VASP then relaxed the perfect cell and five of the defect's structures in HSE06, on the same lattice. The perfect cell's atoms moved by up to 0.01 Å, which gained 0.01 eV, and the defect's structures were given the same moves beforehand. The valence-band top is the perfect cell's highest level, moved by r²SCAN's step from its k-point to the true top. The gap of 5.31 eV is HSE06's by our DFT code on r²SCAN's structure, plus the 0.01 eV by which relaxing widened it at the cell's k-point. These values leave out spin–orbit coupling, which hardly changes the ground state's gap.", "With r²SCAN, VASP also relaxed the states that are stable or nearly so in a larger supercell, of 144 atoms whose images lie 13.7 Å apart, and corrected them likewise. That changed their energies by +0.07 eV at +2, −0.04 eV at +1, −0.03 eV at 0, −0.05 eV at −1 and −0.06 eV at −2. HSE06 wasn't run in that cell, and its energies at those charges are given the same changes.", "As the Fermi level rises through the gap, the defect's charge goes from +2 to 0, then −1, then −2. (+2/0) lies 0.48 eV above the valence-band top and 4.82 eV below the conduction-band bottom. It takes more than one electron at once, but there the charge +1 lies 0.02 eV higher, so near that a negative U isn't shown. (0/−1) lies 3.44 eV above the valence-band top and 1.87 eV below the conduction-band bottom. (−1/−2) lies 5.01 eV above the valence-band top and 0.29 eV below the conduction-band bottom.", "Counting from the valence-band top, the study from r²SCAN's energies, in HSE06's gap of 5.30 eV on r²SCAN's structure, has (+2/+1) unsettled at 0.02 eV; (+1/0) at 0.60 eV; (0/−1) at 3.84 eV; (−1/−2) at 4.90 eV. That study's energy at a charge of +1 isn't plain r²SCAN's, whose self-interaction tends to spread a carrier. The trapped hole's energy is taken from its orbital, as calculated in the same structure without that carrier.", "At a charge of 0, it has 6 O at 1.97 to 2.06 Å, where Zr had 6 O at 2.10 Å. At a charge of −1, with one unpaired electron and 94% of the atoms' spin on one Ti, it has 6 O at 2.06 to 2.12 Å, where Zr had 6 O at 2.10 Å. At a charge of −2, with two unpaired electrons and 92% of the atoms' spin on one Ti, it has 6 O at 2.17 to 2.22 Å, where Zr had 6 O at 2.10 Å. At a charge of +2, it has 6 O at 1.84 to 2.12 Å, where Zr had 6 O at 2.10 Å, and lies 0.3 Å off the site, and one O atom has moved 1.0 Å off its site, and two O have formed a bond of 1.48 Å.", "The defect's own relaxation in HSE06 gained 0.03 eV at +2, 0.02 eV at +1, 0.00 eV at 0, 0.01 eV at −1 and 0.05 eV at −2. With self-interaction taken out, the study in r²SCAN traps a hole 0.60 eV from the valence-band top, at a charge of +1. Methods can differ by half an eV or more on such a carrier, even on one structure.", "At a charge of −1 the defect can capture a hole from the valence-band top, which frees 3.44 eV. The atoms then move, by 1.4 amu^½ Å in mass-weighted distance, and give 1.21 eV to phonons, so the emission peaks at 2.23 eV. Of that relaxation, 0.37 eV is the correction for the cell's size, mostly for the ions' polarisation beyond it. The motion and its forces are only those within the cell. By the forces that set off that motion, the phonons' mean energy is 75 meV, and so the Huang–Rhys factor is 16. That makes the band 0.71 eV wide at half its height in the cold, and 0.75 eV at 300 K. The two states' parabolas cross 1.0 eV up, which is the classical barrier to capture without light. Any error in HSE06's gap passes into these energies. Stiff modes rule the phonons' mean energy, so the Huang–Rhys factor is a lower bound. This isn't the light of a transition within Ti's own d or f shells, which wasn't calculated. In our one test, HSE06 put the emission of C in GaN 0.6 eV too low.", "Where Ti has a partly filled d or f shell, its levels are less sure, since its starting structures and spins come from semilocal functionals, and a hybrid too can misplace such a shell. That near the conduction-band bottom, and at so high a charge, (−1/−2) may not lie in the gap at all, given the error of the correction for the cell's size.", "In the study in r²SCAN, the last hole at a charge of +2 is bound hardly more deeply, if at all, than one that traps itself in the perfect crystal, which gains 0.34 eV with its self-interaction avoided. So it may belong or pass to the host, and that charge may not be stable. In the study in r²SCAN, the last electron at a charge of −2 is bound hardly more deeply, if at all, than one that traps itself in the perfect crystal, which gains 0.37 eV with its self-interaction avoided. So it may belong or pass to the host, and that charge may not be stable. HSE06 often makes so wide a gap too narrow, by a few tenths of an eV or, in the widest, by over 2 eV, so levels may lie further from one edge or both than is given, and one just inside the true gap may be missed.", "The functionals r²SCAN, HSE06 and DD-RSH-CAM agree that this defect can turn positive (a donor level) or negative (an acceptor level), but not on its charges: in r²SCAN and DD-RSH-CAM it is stable at a charge of +2, +1, 0, −1 and −2; in HSE06 at +2, 0, −1 and −2. A level counts here however deep it is, and needn't dope the crystal. Further charges may be stable in HSE06. Of the levels that can be compared, (0/−1) differs most: r²SCAN, HSE06 and DD-RSH-CAM put it 72%, 65% and 59% of the way up their gaps, and differ by 13% of the gap. Levels that aren't settled in r²SCAN are left out of this comparison, and the functionals may differ more on those. These results aren't independent: each hybrid starts from r²SCAN's structures and spins and tries no other charge, and r²SCAN takes HSE06's band edges.", "Across a series of dopants on Zr's site in this crystal, r²SCAN, HSE06 and DD-RSH-CAM agree on the trend of the levels that all three give as values. Among 10 dopants, 11 pairs of those levels have the same charges and lie at least 5% of the gap apart in some functional, and all three put 11 of these pairs in the same order. That leaves out any level that one of them doesn't settle, on which they may agree less. On whether a dopant can turn positive, negative, both or neither anywhere in the gap, they agree for 6 of the 8 whose stable charges all three give.", "The remaining notes are on the crystal's structure and ground state.", "Another structure of this formula, one from the Materials Project in space group I4_1md, lies 15 meV per atom below the crystal."]}, "run_times": {"this_property": ["Our DFT code, r²SCAN single point (6 atoms, 128 k-points): 6 s on 4 vCPUs (AMD EPYC).", "Our DFT code, HSE06 single point (6 atoms, 64 k-points): 6 s on 16 vCPUs (AMD EPYC).", "Our DFT code, r²SCAN single point with band energies (6 atoms, 216 k-points, bands at 4 k-points): 4 s on 4 vCPUs (AMD EPYC).", "Our DFT code, r²SCAN DFPT Γ-point phonons, permittivity and Born charges with their ground state (6 atoms, 128 k-points, further k-points of its own for the field's response): 28 s on 4 vCPUs (AMD EPYC).", "pydefect, finite-size charge corrections, 36 runs: 2 to 4 s each on 4 vCPUs, summing to 1.7 min.", "Its runs, timed or not, include those on the perfect crystal, and the semilocal search for the defect's structures."]}}